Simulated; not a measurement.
{"formula": "Ca(ClO4)2·4H2O", "space_group": "P-1", "property": "relaxed structure and formation energy", "method": {"name": "r²SCAN+rVV10", "program": "dft", "known_error": "On molecular and organic crystals with hydrogen in our tests, none with a Hubbard U, it put 14 formation energies 0.1 eV per atom below their measured enthalpies, and made volumes 5% too small, on average. Its competing phases and elements may have used any of our builds. Put on one zero, their energies agreed within 0.13 meV per atom in nine of ten, but about one magnetic run in fifty ended in another state."}, "notes": ["The hull is built from a list of measured and predicted phases of these elements, in the same method. Most of those were relaxed by a learned potential and then loosely by DFT, which in a few left the potential's cell as it was.", "The formation energy leaves out zero-point energy, which matters with so much hydrogen.", "A label such as H1 counts that element's sites, in the structure's order.", "The formation energy is relative to fcc Ca, H₂ molecules, Cl₂ molecules and O₂ molecules.", "Our list of phases has no other structure of this formula, so none was compared.", "The gap in r²SCAN+rVV10 is typically 20 to 30% too narrow, by our tests."], "structure": {"cell": {"a": 5.329, "b": 7.8, "c": 11.251, "alpha": 81.65, "beta": 90.4, "gamma": 89.54}, "sites": [["Ca", "2i", 0.0105, 0.2673, 0.2583], ["H", "2i", 0.1763, 0.5925, 0.3211], ["H", "2i", 0.1703, 0.996, 0.8827], ["H", "2i", 0.2955, 0.9403, 0.2881], ["H", "2i", 0.2956, 0.8278, 0.9486], ["H", "2i", 0.3153, 0.5875, 0.2018], ["H", "2i", 0.3153, 0.6847, 0.543], ["H", "2i", 0.4312, 0.5591, 0.6494], ["H", "2i", 0.4554, 0.0616, 0.1972], ["Cl", "2i", 0.1818, 0.1656, 0.5837], ["Cl", "2i", 0.2616, 0.3371, 0.9388], ["O", "2i", 0.069, 0.7737, 0.3909], ["O", "2i", 0.0667, 0.2243, 0.9066], ["O", "2i", 0.1852, 0.9777, 0.6051], ["O", "2i", 0.2398, 0.2245, 0.459], ["O", "2i", 0.2395, 0.3597, 0.0636], ["O", "2i", 0.2441, 0.5043, 0.8648], ["O", "2i", 0.2448, 0.886, 0.8695], ["O", "2i", 0.2618, 0.514, 0.2744], ["O", "2i", 0.2744, 0.6138, 0.6178], ["O", "2i", 0.287, 0.0453, 0.2308], ["O", "2i", 0.3645, 0.2311, 0.6594], ["O", "2i", 0.4934, 0.738, 0.0799]], "relaxed_in": "r²SCAN+rVV10", "before_relaxation": {"source": "a calculated one from the Materials Project", "space_group": "P-1", "cell": {"a": 5.55, "b": 8.039, "c": 11.834, "alpha": 79.63, "beta": 89.62, "gamma": 89.43}, "sites": [["Ca", "2i", 0.0113, 0.2592, 0.2553], ["H", "2i", 0.1764, 0.5842, 0.3127], ["H", "2i", 0.1829, 0.9957, 0.879], ["H", "2i", 0.2962, 0.9407, 0.2978], ["H", "2i", 0.2975, 0.8257, 0.9419], ["H", "2i", 0.3058, 0.5798, 0.1957], ["H", "2i", 0.3157, 0.689, 0.5562], ["H", "2i", 0.4233, 0.565, 0.6615], ["H", "2i", 0.4515, 0.0606, 0.2057], ["Cl", "2i", 0.1785, 0.1778, 0.5777], ["Cl", "2i", 0.2613, 0.3344, 0.9429], ["O", "2i", 0.0583, 0.7555, 0.3944], ["O", "2i", 0.0795, 0.2218, 0.9109], ["O", "2i", 0.1778, 0.9934, 0.611], ["O", "2i", 0.2217, 0.2227, 0.454], ["O", "2i", 0.2344, 0.3473, 0.0638], ["O", "2i", 0.2372, 0.5022, 0.8727], ["O", "2i", 0.2509, 0.8875, 0.8654], ["O", "2i", 0.2586, 0.5075, 0.2684], ["O", "2i", 0.2767, 0.6279, 0.633], ["O", "2i", 0.2881, 0.0431, 0.2391], ["O", "2i", 0.3682, 0.2473, 0.638], ["O", "2i", 0.497, 0.7324, 0.0754]]}}, "values": {"formation_energy_eV_per_atom": -0.936, "energy_above_hull_meV_per_atom": 30, "cohesive_energy_eV_per_atom": 3.45, "band_gap_eV": 6.3, "gap_is_direct": false, "least_direct_gap_eV": 6.33, "density_g_per_cm3": 2.23, "volume_Å3_per_atom": 10.06, "magnetic_order": "none", "dimensions_of_bonding": 1, "is_polar": false, "nearest_neighbours_Å": {"H–O": 0.96, "Cl–O": 1.43, "Ca–O": 2.32}, "neighbours": {"Ca": "8 O at 2.32 to 2.54 Å", "H1, H2, H4, H5, H7 and H8": "1 O at 0.97 to 0.98 Å, facing 1 O at 1.79 to 1.93 Å (O–H···O 161 to 174°)", "H3 and H6": "1 O at 0.96 to 0.97 Å, facing 1 O at 2.02 to 2.18 Å (O–H···O 128 to 141°)", "Cl1 and Cl2": "4 O at 1.43 to 1.46 Å", "O1, O2, O11 and O12": "1 Cl at 1.43 to 1.46 Å", "O3, O4, O5 and O6": "1 Cl at 1.44 to 1.45 Å and 1 Ca at 2.48 to 2.54 Å", "O7, O8, O9 and O10": "2 H at 0.96 to 0.98 Å (105 to 106° apart) and 1 Ca at 2.32 to 2.42 Å"}, "lowest_mixture_of_other_formulas": [{"formula": "CaCl2·4H2O", "space_group": "P-1", "share_of_atoms": 0.652, "formation_energy_eV_per_atom": -1.446, "structure_is_from": "the Materials Project"}, {"formula": "O2", "space_group": "C2/m", "share_of_atoms": 0.348, "formation_energy_eV_per_atom": -0.068, "structure_is_from": "the Materials Project"}], "energy_above_that_mixture_meV_per_atom": 30}, "measured": ["Measured: density 2.1 g/cm³.", "Measured: formation enthalpy -1949 kJ/mol for Ca(ClO4)2(H2O)4, or -0.8783 eV/atom.", "Measured: formation enthalpy -465.8 kcal/mol for Ca(ClO4)2(H2O)4, or -0.8782 eV/atom (298 K).", "Measured: formation enthalpy -1949 kJ/mol for Ca(ClO4)2(H2O)4."], "notes_on_the_results": {"notes": ["DFT reaches this structure both by itself and after a learned potential has taken the relaxation's first steps. No distortion of lower symmetry was looked for, except any that an order of spins or orbitals brings, so the crystal may be unstable against one.", "Through its 8 O, Ca shares corners with 4 Cl. Through its 4 O, each Cl shares corners with 2 Ca.", "The strongest bonds, judged by their lengths, form chains, and the shortest contact between those is H–O at 1.79 Å. Between atoms other than H it is O–O at 2.76 Å.", "The relaxed crystal is itself among the listed phases, one from the Materials Project, and the Materials Project or the COD lists a sample in its space group.", "No moments survive from a start with parallel spins.", "The band gap is indirect, from the zone-boundary point k = (0.5, 0.5, 0.5) to Γ. The least direct gap lies at Γ. Here k is in the reciprocal axes of the conventional cell."]}, "run_times": {"relaxation_and_ground_state": ["The learned potential PET-MAD, first guess at the structure, which DFT may not use (46 atoms): 26 s on 4 vCPUs (Intel Xeon).", "r²SCAN+rVV10 single point, 2 runs (46 atoms, 24 k-points, spin-polarised): 31 to 45 s each on 4 vCPUs (Intel Xeon 6975P-C).", "r²SCAN+rVV10 relaxation, 2 runs (46 atoms): 22 s (24 k-points, 13 steps) and 31 s (96 k-points, 2 steps) on 16 vCPUs.", "r²SCAN+rVV10 relaxation, 2 runs (46 atoms): 12 s (18 k-points, 2 steps) and 41 s (12 k-points, 8 steps) on 4 vCPUs.", "r²SCAN+rVV10 single point with band energies (46 atoms, 24 k-points, bands at 106 k-points): 4 s on one H100 GPU.", "r²SCAN+rVV10 single point with band energies (46 atoms, 24 k-points, bands at 29 k-points): 15 s on 16 vCPUs (Intel Xeon).", "Together these used 28 vCPU-minutes and 4 s of an H100."]}}